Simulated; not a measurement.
{"compound": "W(acac)(OMe)3O", "formula": "C8H16O6W", "g_per_mol": 392.0, "ligands_with_charges_guessed_from_their_bond_lengths": {"acac": "CC(=O)C=C(C)[O-], bound by 2 O", "OMe": "C[O-], bound by 1 O", "O": "[O-2], bound by 1 O"}, "crystal": "The start is a measured structure (at 100 K, Bonsu et al., 2016, doi:10.1039/c6dt01078d; COD 7039174). As it's used here, it's in P2_1/c and is made of molecules, with 4 C8H16O6W in a primitive cell.", "method": "Plane-wave PAW DFT in VASP 6.6.1, at 520 eV, without spin–orbit coupling. rev-vdW-DF2 relaxed the crystal, with its cell and in its starting symmetry unless a mode at Γ proved clearly unstable, and the free molecule. r²SCAN-D4, r²SCAN+rVV10 and, in all but the dearest crystals, PBE0-D4 are single points on those structures. The compound is taken to stay this crystal and to evaporate whole: melting, other crystal forms, the loss of a ligand and decomposition weren't calculated, so a value doesn't show that it can be sublimed. Each molecule is in a cube that keeps it over 9 Å from its images, with a dipole correction. The crystal's k-mesh is 2×2×2 for its energies, in a primitive cell of 7.4×12.0×13.3 Å, and repeats over at least 10.5 Å for its relaxation. PBE0's exact exchange is cut off at 7 Å in both phases. No larger or smaller molecule was tried in the vapour. Every method shares rev-vdW-DF2's harmonic vibrations. The crystal has no thermal expansion or disorder, which overstates the entropy of sublimation and the pressure. The gas is ideal, with one conformer and any mirror image. Above its melting point the real pressure is the liquid's, which is lower. The vibrations come from finite differences, of 0.015 Å in the gas and 0.015 Å in the crystal, in a cell of 248 atoms at one k-point, with Phonopy and no dipole–dipole correction. Imaginary modes count as real, and none as under 8 cm⁻¹. By our own approximation, each group that can turn has a weak further spring, so that its entropy tends to a free rotor's and doesn't grow without limit.", "known_errors": ["In a check against measurements, rev-vdW-DF2 met our marks for enthalpies and temperatures, but missed our mark for changes between like compounds. They're mostly halides, carbonyls, cyclopentadienyls and β-diketonates, with no amide or alkoxide. Some vibrations, single points and gases' shapes were redone after its first scores.", "On 69 measured crystals the enthalpy's mean error was 13% in rev-vdW-DF2, 13% in r²SCAN-D4, 19% in r²SCAN+rVV10 and 11% in PBE0-D4, with biases of +8%, +3%, +17% and +3%. Part of that is the measurements', as two of one compound differ by 13% on average, in the 39 that have several. In rev-vdW-DF2 the change between 92 like pairs was off by 14 kJ/mol (81% of its mean size), with the right sign in 40 of the 53 changes of 10 kJ/mol or more.", "On 29, the kelvins at which a measured pressure is reached were off by 8%, 12%, 8% and 12%, in that order of methods, and the pressures by a mean 1.0, 1.6, 1.0 and 1.7 powers of ten. For the 16 metal-organics, hypothetical packings included, log10 of the calculated pressure over the measured one averaged +1.2, +1.9, +0.1 and +2.4, and 9 M(acac)3's entropies of sublimation were 12 to 20% too high, which r²SCAN+rVV10's high enthalpies offset.", "Hypothetical packings were off by 24% in 25 enthalpies and 15% in 6 temperatures, in rev-vdW-DF2. The worst temperature, ZrBr4's, was off by -44%.", "A second DFT program, our DFT code, repeated 44 early crystals' static energies on the same structures. It differed by a mean 1.5% in r²SCAN+rVV10, but was always lower in rev-vdW-DF2: by 4 to 7% for compounds with carbon, and by up to 18% for halides.", "In small crystals, 680 eV (six tested) or finer grids (five) moved the static energies by 0.6% at most. Another 3 Å on the least vacuum and the mesh's least repeat (eleven) moved them by up to 0.3%, or 2% in SbI3. A larger cell for the vibrations moved six crystals' entropies by up to 1.6%, and their lowest optical modes by up to 7%, but in 39 whose first cell had forces of over 0.04 eV/Å it moved the entropy by up to 6%, and in 17 of those a low mode by 10 to 58%. ", "For a random 30 early molecules of over 35 atoms, a longer search of the gas's shapes, from another seed, gained at most 0.6 kJ/mol (0.3% of the static energy). "], "spin": {"net_unpaired_electrons": "0", "about": "No other spin of the crystal's own molecule was calculated."}, "sublimation": [{"change": "W(acac)(OMe)3O, crystal → W(acac)(OMe)3O, gas", "static_energy_kJ_per_mol": {"rev-vdW-DF2": 125.6, "r²SCAN-D4": 120.6, "r²SCAN+rVV10": 134.3, "PBE0-D4": 115.7, "range": "18.6 kJ/mol, 15% of their mean size"}, "enthalpy_at_298_K_kJ_per_mol": {"rev-vdW-DF2": 120.3, "r²SCAN-D4": 115.3, "r²SCAN+rVV10": 129.1, "PBE0-D4": 110.5, "range": "18.6 kJ/mol, 16% of their mean size"}, "entropy_at_298_K_and_1_bar_J_per_mol_K": 243, "zero_point_change_kJ_per_mol": -5.0}], "vapour_pressure_over_the_crystal": {"°C": [25, 75, 125, 175], "log10_Pa": {"r²SCAN-D4": [-2.5, 0.4, 2.6, 4.2], "r²SCAN+rVV10": [-4.9, -1.7, 0.7, 2.6], "PBE0-D4": [-1.6, 1.1, 3.2, 4.8]}, "K_at_which_it_is_133_Pa_(1_Torr)": {"rev-vdW-DF2": 404, "r²SCAN-D4": 387, "r²SCAN+rVV10": 434, "PBE0-D4": 371, "range": "63 K, 16% of their mean size"}}, "parts_of_the_first_static_energy_kJ_per_mol": {"parting_the_rigid_molecules_in_rev-vdW-DF2": 135.8, "their_relaxing_in_the_gas_in_rev-vdW-DF2": -10.2, "the_D4_term_of_r²SCAN-D4": 57.7, "the_D4_term_of_PBE0-D4": 99.5}, "in_rev-vdW-DF2": {"mean_bonds_Å": {"measured": {"W–O": 1.934}, "relaxed_crystal": {"W–O": 1.953}, "gas": {"W–O": 1.96}}, "crystal": {"density_g_per_cm3": 2.237, "short_contacts_between_molecules_Å": {"O···H": 2.32, "C···H": 2.69, "H···H": 2.19, "W···C": 3.92}, "lowest_optical_modes_at_Γ_cm-1": "18 23 32 32 38 39 39 43 49 52 55 56", "space_group": "P2_1/c", "hall_symbol": "-P 2ybc", "cell_Å_and_degrees": [7.412, 11.958, 14.29, 90.0, 113.218, 90.0], "fractional_sites": "W 0.4217 0.7444 0.8426; O 0.2720 0.6398 0.7646; O 0.6040 0.6390 0.9528; O 0.6147 0.8699 0.9476; O 0.3093 0.8720 0.7615; O 0.6257 0.7407 0.7930; O 0.2876 0.7571 0.9317; C 0.8458 0.7555 0.0743; C 0.7611 0.6524 0.0363; C 0.7684 0.8599 0.0304; C 0.4047 0.9651 0.7385; C 0.8329 0.7457 0.8321; C 0.3409 0.7684 0.0379; C 0.8449 0.5460 0.0914; C 0.8636 0.9662 0.0819; H 0.9799 0.7558 0.1434; H 0.2987 0.0086 0.6716; H 0.5299 0.9358 0.7215; H 0.4609 0.0233 0.8034; H 0.8805 0.7341 0.7689; H 0.8980 0.6786 0.8884; H 0.8869 0.8271 0.8689; H 0.2064 0.7705 0.0532; H 0.4250 0.8460 0.0670; H 0.4310 0.6963 0.0784; H 0.7398 0.5072 0.1189; H 0.9841 0.5606 0.1566; H 0.8655 0.4851 0.0384; H 0.8690 0.0256 0.0243; H 0.0108 0.9518 0.1412; H 0.7710 0.0056 0.1172"}, "gas": {"W(acac)(OMe)3O": {"search": "The learned potential OrbMol-v2 relaxed 40 shaken starts, with any groups turned, and no other isomer tried. DFT relaxed the shape that it has in the crystal's start, and the potential's lowest. The second ended lower, by 2.9 kJ/mol.", "ligand_atoms_at_bonding_distance": "W has 6 O", "dipole_D": 5.82, "symmetry_within_0.3_Å": {"symmetry_number": 1, "is_chiral": true}, "lowest_modes_cm-1": "47 55 61 71 76 88 90 96 105 106 116 148", "structure_Å": "W 0.500 0.349 0.324; O 1.135 0.608 1.912; O -0.685 -1.261 0.909; O -0.557 -0.051 -1.598; O 1.420 1.655 -0.680; O -1.115 1.342 0.596; O 1.644 -1.052 -0.315; C -2.309 -1.457 -0.831; C -1.774 -1.766 0.419; C -1.673 -0.640 -1.792; C 1.896 1.660 -2.014; C -1.804 1.593 1.808; C 1.484 -2.319 -0.908; C -2.443 -2.771 1.314; C -2.307 -0.439 -3.142; H -3.245 -1.938 -1.111; H 2.498 2.567 -2.166; H 1.053 1.645 -2.723; H 2.521 0.765 -2.184; H -2.450 2.473 1.666; H -1.094 1.774 2.633; H -2.442 0.728 2.068; H 2.478 -2.757 -1.091; H 0.941 -2.239 -1.867; H 0.921 -2.988 -0.233; H -1.753 -3.610 1.497; H -3.374 -3.156 0.881; H -2.651 -2.311 2.292; H -2.607 0.617 -3.234; H -3.186 -1.076 -3.297; H -1.563 -0.632 -3.929"}}}, "run_times": ["r²SCAN single point on a molecule, to choose its spin, in VASP (31 atoms): 56 s on 16 vCPUs (AMD EPYC).", "rev-vdW-DF2 relaxation of a crystal and its cell in VASP (124 atoms): 1,072 s on 16 vCPUs (AMD EPYC).", "rev-vdW-DF2 force constants of a crystal by finite differences in VASP, 8 runs (248 atoms): 1,949 to 4,586 s each on 32 vCPUs (AMD EPYC, Intel Xeon).", "phonons and free energies from the force constants, in Phonopy (124 atoms): 7 s on 4 vCPUs (Intel Xeon).", "single points on a crystal, up to r²SCAN+rVV10, in VASP (124 atoms): 457 s on 16 vCPUs (Intel Xeon).", "single points on a crystal, up to PBE0, in VASP (124 atoms): 7,074 s on 16 vCPUs (AMD EPYC).", "rev-vdW-DF2 single point on a molecule in its crystal's shape, in VASP (31 atoms): 172 s on 16 vCPUs (Intel Xeon).", "a search of a molecule's shapes, with the learned potential OrbMol-v2 (31 atoms): 152 s on 8 vCPUs (AMD EPYC).", "rev-vdW-DF2 relaxation of a molecule in VASP, 2 runs (31 atoms): 1,145 to 1,428 s each on 16 vCPUs (AMD EPYC).", "rev-vdW-DF2 force constants of a molecule by finite differences in VASP, 4 runs (31 atoms): 1,432 to 3,390 s each on 16 vCPUs (AMD EPYC).", "single points on a molecule, up to r²SCAN+rVV10, in VASP (31 atoms): 311 s on 16 vCPUs (AMD EPYC).", "single points on a molecule, up to PBE0, in VASP (31 atoms): 159 s on 16 vCPUs (AMD EPYC)."]}